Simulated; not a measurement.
{"formula": "LiNH2SO3", "space_group": "Pca2_1", "property": "relaxed structure and formation energy", "method": {"name": "r²SCAN", "program": "dft", "known_error": "On oxides and halides in our tests, it missed measured formation enthalpies by 0.07 eV per atom and volumes by 1% on average. Its competing phases and elements may have used any of our builds. Put on one zero, their energies agreed within 0.13 meV per atom in nine of ten, but about one magnetic run in fifty ended in another state."}, "notes": ["The hull is built from a list of measured and predicted phases of these elements, in the same method. Most of those were relaxed by a learned potential and then loosely by DFT, which in a few left the potential's cell as it was.", "The formation energy leaves out zero-point energy, which matters with so much hydrogen, and in our tests those of compounds rich in N–H bonds lay 0.06 to 0.19 eV per atom below their measured enthalpies.", "A label such as Li1 counts that element's sites, in the structure's order.", "The gap in r²SCAN is typically 20 to 30% too narrow, by our tests."], "structure": {"cell": {"a": 16.31, "b": 5.026, "c": 8.28}, "sites": [["Li", "4a", 0.0932, 0.0584, 0], ["Li", "4a", 0.1559, 0.5495, 0.2062], ["N", "4a", 0.087, 0.4756, 0.7105], ["N", "4a", 0.1663, 0.9859, 0.4907], ["H", "4a", 0.0305, 0.5165, 0.7575], ["H", "4a", 0.0944, 0.5701, 0.6026], ["H", "4a", 0.159, 0.0808, 0.5984], ["H", "4a", 0.2219, 0.0247, 0.4402], ["S", "4a", 0.0909, 0.051, 0.3674], ["S", "4a", 0.1597, 0.5591, 0.8366], ["O", "4a", 0.0191, 0.9409, 0.446], ["O", "4a", 0.0821, 0.3371, 0.3359], ["O", "4a", 0.1144, 0.9116, 0.2176], ["O", "4a", 0.1372, 0.4186, 0.9865], ["O", "4a", 0.1621, 0.8471, 0.8638], ["O", "4a", 0.2347, 0.4606, 0.7636]], "relaxed_in": "r²SCAN", "before_relaxation": {"source": "a measured one from the Crystallography Open Database", "space_group": "Pca2_1", "cell": {"a": 16.253, "b": 5.053, "c": 8.247}, "sites": [["Li", "4a", 0.0906, 0.0516, 0], ["Li", "4a", 0.158, 0.5439, 0.2062], ["N", "4a", 0.0838, 0.4641, 0.7127], ["N", "4a", 0.1696, 0.9802, 0.49], ["H", "4a", 0.041, 0.506, 0.7453], ["H", "4a", 0.092, 0.559, 0.6223], ["H", "4a", 0.162, 0.052, 0.5743], ["H", "4a", 0.215, 0.022, 0.4473], ["S", "4a", 0.0935, 0.0437, 0.3704], ["S", "4a", 0.1567, 0.55, 0.8361], ["O", "4a", 0.0225, 0.9355, 0.4522], ["O", "4a", 0.0851, 0.3264, 0.3389], ["O", "4a", 0.1149, 0.9045, 0.22], ["O", "4a", 0.1369, 0.4105, 0.9868], ["O", "4a", 0.1578, 0.8354, 0.8635], ["O", "4a", 0.2315, 0.4577, 0.7601]]}}, "values": {"formation_energy_eV_per_atom": -1.234, "energy_above_hull_meV_per_atom": 78, "cohesive_energy_eV_per_atom": 4.05, "band_gap_eV": 6.3, "gap_is_direct": false, "least_direct_gap_eV": 6.35, "density_g_per_cm3": 2.02, "volume_Å3_per_atom": 10.6, "magnetic_order": "none", "dimensions_of_bonding": 3, "is_polar": true, "nearest_neighbours_Å": {"N–H": 1.02, "S–O": 1.45, "Li–O": 1.88}, "neighbours": {"Li1 and Li2": "4 O at 1.88 to 1.98 Å [LiO₄ tetrahedron, angles 103 to 122°]", "N1 and N2": "2 H at 1.02 Å (110 to 112° apart) and 1 S at 1.63 Å", "H1 and H4": "1 N at 1.02 Å, facing 1 O at 2.08 to 2.19 Å (N–H···O 144 to 170°)", "H2": "1 N at 1.02 Å, facing 1 O at 2.51 Å (N–H···O 123°)", "H3": "1 N at 1.02 Å, facing 1 N at 2.49 Å (N–H···N 139°)", "S1 and S2": "3 O at 1.45 to 1.48 Å and 1 N at 1.63 Å", "O1, O2, O5 and O6": "1 S at 1.45 to 1.47 Å and 1 Li at 1.88 to 1.93 Å", "O3 and O4": "1 S at 1.47 to 1.48 Å and 2 Li at 1.94 to 1.98 Å"}, "shortest_distances_of_other_pairs_Å": {"Li–Li": 3.17}, "lowest_mixture_of_other_formulas": [{"formula": "NH4LiSO4", "space_group": "Pna2_1", "share_of_atoms": 0.688, "formation_energy_eV_per_atom": -1.257, "structure_is_from": "the Materials Project"}, {"formula": "Li2SO4", "space_group": "P2_1/c", "share_of_atoms": 0.219, "formation_energy_eV_per_atom": -2.043, "structure_is_from": "the Materials Project"}, {"formula": "N2", "space_group": "Pa-3", "share_of_atoms": 0.062, "formation_energy_eV_per_atom": -0.016, "structure_is_from": "the Materials Project"}, {"formula": "S", "share_of_atoms": 0.031}], "energy_above_that_mixture_meV_per_atom": 78}, "measured": ["The calculation began from the structure of COD 1526679 (Crystal Research and Technology 36, 347, 2001).", "Measured: volume 10.58 Å³/atom (diffraction)."], "notes_on_the_results": {"notes": ["DFT reaches this structure both by itself and after a learned potential has taken the relaxation's first steps. No distortion of lower symmetry was looked for, except any that an order of spins or orbitals brings, so the crystal may be unstable against one.", "Through its 4 O, each Li shares corners with 2 Li (Li–O–Li 108 to 111°) and 4 S. Through its 1 N and 3 O, each S shares corners with 4 Li.", "The formation energy is relative to bcc Li, N₂ molecules, H₂ molecules, orthorhombic S₈ and O₂ molecules.", "Another structure of this formula, one from the Materials Project in space group Pca2_1 too but with its atoms arranged differently, lies 64 meV per atom above the crystal.", "No moments survive from a start with parallel spins.", "The band gap is indirect, from the zone-boundary point k = (0, 0.5, 0) to Γ. The least direct gap lies at Γ. Here k is in the reciprocal axes of the conventional cell."]}, "run_times": {"relaxation_and_ground_state": ["The learned potential PET-MAD, first guess at the structure, which DFT may not use (64 atoms): 41 s on 4 vCPUs (AMD EPYC).", "r²SCAN single point, 3 runs (64 atoms): from 19 s (12 k-points, spin-polarised) to 31 s (64 k-points) on 16 vCPUs (AMD EPYC), summing to 72 s.", "r²SCAN relaxation, 2 runs (64 atoms): 22 s (12 k-points, 7 steps) and 25 s (8 k-points, 11 steps) on 16 vCPUs (AMD EPYC).", "r²SCAN single point with band energies, 2 runs (64 atoms, 12 k-points): 24 s (bands at 15 k-points) and 39 s (bands at 36 k-points) on 16 vCPUs (AMD EPYC).", "Together these used 51 vCPU-minutes."]}}